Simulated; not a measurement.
{"formula": "Rh2(SeO3)3", "space_group": "P6_3/m", "property": "refractive index and optical absorption", "method": {"name": "r²SCAN by independent particles, moved to HSE06's gap, without excitons, local fields, phonons or spin–orbit coupling", "program": "dft", "known_error": "In our tests on 54 crystals with direct gaps over 1.2 eV, it missed the refractive index measured below the gap by 3% on average, while Abbe numbers were about a quarter too high, and absorption near the edge was often only half the measured."}, "notes": ["If this gap lies between the filled and the empty d levels of Rh, excitations within that shell can absorb light far below it.", "The onsets share the error of HSE06's gap. In our tests on 13 compounds of Ru, Rh or Os without moments, to which it gave under 2.3 eV, HSE06's gap was always wider than the measured one, by 0.35 eV on average.", "The remaining notes are on the crystal's structure and ground state.", "In our tests on compounds of Rh, Ir, Pd, Pt or Au with oxygen or a halogen, the gap in r²SCAN was typically 30 to 50% narrower than HSE06's, which may itself be too wide."], "structure": {"cell": {"a": 7.854, "c": 7.482}, "sites": [["Rh", "4f", "1/3", "2/3", 0.0632], ["Se", "6h", 0.3135, 0.0411, 0.25], ["O", "6h", 0.11, 0.5366, 0.25], ["O", "12i", 0.1823, 0.7701, 0.569]], "relaxed_in": "r²SCAN", "starting_structure": "a calculated one from the Open Quantum Materials Database"}, "values": {"refractive_index_at_long_wavelengths": 2.19, "electronic_permittivity": 4.8, "refractive_index_at_589_nm": 2.3, "refractive_index_at_589_nm_by_polarisation": {"across c": 2.19, "along c": 2.5}, "birefringence_at_long_wavelengths": 0.26, "birefringence_at_589_nm": 0.308, "abbe_number": 14, "onset_of_direct_absorption_at_1_per_μm_eV": 3.44, "onset_above_band_gap_eV": 0.04, "onset_of_direct_absorption_at_10_per_μm_eV": 3.67, "direct_absorption_at_589_nm_per_μm": 0, "efficiency_of_an_ideal_solar_cell_0.5_μm_thick_by_direct_absorption_percent": 1.5}, "ground_state": {"method": "r²SCAN", "program": "dft", "energy_above_hull_meV_per_atom": 13, "magnetic_order": "none"}, "notes_on_the_results": {"notes": ["Every transition is moved up by 1.50 eV, which makes the least direct gap 3.40 eV, as in HSE06. That is also its band gap.", "The transition across r²SCAN's least direct gap, at K, is weak: its Kane energy 2|p|²/m is 0.01 eV, as a mean over polarisations (0.02 across c and 0.00 along c). That is summed over the 2 transitions within about 0.03 eV of the lowest. The first transition at that point whose mean Kane energy is 1 eV or more lies 0.79 eV higher.", "Some polarisation reaches 1 per μm at 3.42 eV, and at 3.53 eV all of them do, a spread of 0.11 eV. By axis, it is first reached at 3.53 eV across c and 3.42 eV along c.", "Up to 10 eV, the mean ε₂, smoothed by 0.1 eV, has peaks of 5.8 at 4.2 eV and 9.1 at 5.9 eV."]}, "run_times": {"this_property": ["HSE06 single point with band energies (28 atoms, 3×3×3 k-mesh, bands at 5 k-points): 35 s on 16 vCPUs (AMD EPYC).", "r²SCAN single point with independent-particle optics (28 atoms, 4×4×4 k-mesh, 241 bands, k·p interpolation between the k-points): 2.0 min on 4 vCPUs (AMD EPYC).", "r²SCAN single point with independent-particle optics (28 atoms, 4×4×4 k-mesh, 1 k-point for the optics, 61 empty bands): 44 s on 4 vCPUs (AMD EPYC).", "Together these used 20 vCPU-minutes."]}}